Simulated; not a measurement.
{"material": "KTa₀.₇₅Nb₀.₂₅O₃/Ba₀.₅Ca₀.₅HfO₃ on KTa₀.₇₅Nb₀.₂₅O₃(001)", "family": "junctions of perovskite oxides", "design": {"substrate": "KTa0.75Nb0.25O3", "face": "001", "first": "KTa0.75Nb0.25O3", "second": "Ba0.5Ca0.5HfO3"}, "junction": "KTa₀.₇₅Nb₀.₂₅O₃/Ba₀.₅Ca₀.₅HfO₃ on KTa₀.₇₅Nb₀.₂₅O₃(001)", "structure": "perovskite", "substrate": "KTa₀.₇₅Nb₀.₂₅O₃", "face": "(001)", "method": {"program": "dft", "version": "0.2.0 for most permittivities and relaxations of superlattices", "settings": "PAW at 520 eV. Each layer is relaxed in r²SCAN as a strained bulk crystal. Its band edges are those of a dielectric-dependent hybrid, which is PBE0 with its share of exact exchange set once to the inverse of the layer's electronic permittivity in r²SCAN. r²SCAN adds the shifts from a finer k-mesh and from spin–orbit coupling. The potentials at the atoms of an r²SCAN superlattice line up the two layers, whose middles are held while the interfaces relax, and the barriers are the mean of its two interfaces'."}, "check_against_measurements": {"summary": "The barrier for holes was compared with five measured junctions (Schafranek et al., 2011; Treske et al., 2015; Baniecki et al., 2017; Kim et al., 2019; Hoffmann et al., 2026), which are too few for a verdict. Two of the five are photoemission values that their authors think 0.3 and 0.4 eV too small, and two more junctions were left out since laboratories disagree. Its mean error was 0.58 eV in a value, more than the measured values' mean size of 0.34 eV, and 0.43 eV in a change between two junctions, which beats predicting no change (0.73 eV) only through one of the five. Two barriers calculated as 1.1 eV were measured as 0.16 and 0.30 eV, and one calculated as −0.54 eV as 0.15 eV. HSE06, which hadn't been chosen beforehand, did better on the same five, with 0.37 eV in a value and 0.16 eV in a change. The barrier for electrons did worse than predicting no change, with a mean error of 1.2 eV on six junctions, whose values were derived from valence offsets and gaps, or from tunnelling fits that their authors call underestimates (Kim et al., 2017 and 2019; Cho et al., 2021). Alloys and the gaps are unchecked.", "properties": {"barrier for holes": {"bar": "missed, with too few cases, an error in a change of 0.43 eV, against a bar of 0.35 and 0.73 for predicting no change, and an error in a value of 0.58 eV, against a bar of 0.17", "least_change_taken_as_resolved": "0.75 eV"}}, "failed": {"barrier for electrons": "an error in a change of 0.83 eV, against a bar of 0.13 and 0.27 for predicting no change"}}, "warnings": "An alloy is one small ordered cell, the interfaces are undoped, and the atoms don't vibrate. Whether a layer could be grown, or would relax its strain, separate or take another structure, is untested. Each bulk layer keeps a centre of inversion, so a ferroelectric is calculated unpolarised. The superlattice's free planes can polarise. In five junctions with a titanate, barring their moves in the plane changed the r²SCAN line-up by up to 0.05 eV. Relaxed in the DFT code's r²SCAN, eleven alloys' lattice constants lay from 0.1% below to 0.8% above the interpolated ones, so an alloy's strains can be out by that much. Two B cations in equal amounts are in rock-salt order, whose gap may be far from a random alloy's. The layers share an AO plane at one interface and a BO₂ plane at the other, and the barriers are the mean of the two. Those planes leave no charge even where the cations' valences differ, so any electron gas is left out.", "definitions": "The barrier for electrons is the second layer's conduction edge less the first's, and that for holes is the first's valence edge less the second's. Of the four methods, the last is the result, and the only one that the check against measurements speaks of. The substrate only sets the lattice in the plane. Strain is positive under tension, against a lattice that in an alloy is interpolated linearly between calculated ones.", "barriers_from_the_first_layer_into_the_second_eV": {"r²SCAN": {"electrons": 2.047, "holes": -0.02}, "HSE06": {"electrons": 2.125, "holes": 0.019}, "dielectric-dependent hybrid": {"electrons": 2.232, "holes": 0.247}, "that hybrid with spin–orbit coupling": {"electrons": 2.256, "holes": 0.215}}, "calculated_alignment": "straddling (type I)", "layers": [{"material": "KTa₀.₇₅Nb₀.₂₅O₃", "is_an_ordered_model_of_an_alloy": true, "strains_along_the_cell_vectors_in_the_plane_percent": [0.0, 0.0], "principal_strains_in_the_plane_percent": [0.0, 0.0], "strain_along_the_growth_percent": -0.0, "mean_bonds_A": {"Ta–O": 1.995, "Nb–O": 1.997}, "mean_B_O_B_angles_degrees": {"in the plane": 180.0, "across the plane": 180.0}, "electronic_permittivity_r2scan": 5.11, "share_of_exact_exchange": 0.196, "orbitals_of_the_edges_r2scan": {"valence": {"O 2p": 1.0}, "conduction": {"Ta 5d": 0.439, "Nb 4d": 0.555}}, "gap_eV": {"r²SCAN": 2.296, "HSE06": 3.22, "dielectric-dependent hybrid": 3.5, "that hybrid with spin–orbit coupling": 3.45}, "structure_before_relaxing_A": {"symbols": ["O", "O", "O", "O", "O", "O", "O", "O", "O", "O", "O", "O", "Ta", "Ta", "Ta", "Nb", "K", "K", "K", "K"], "cell": [[5.645, 0.0, 0.0], [0.0, 5.645, 0.0], [0.0, 0.0, 7.983]], "positions": [[1.270125, 1.552375, -0.199581], [4.092625, 1.270125, 0.199581], [1.552375, 4.374875, -0.199581], [4.374875, 4.092625, 0.199581], [0.282242, 0.0, 1.99575], [2.540258, 2.8225, 1.99575], [1.270125, 1.552375, 4.191081], [4.092625, 1.270125, 3.791919], [1.552375, 4.374875, 4.191081], [4.374875, 4.092625, 3.791919], [-0.282242, 0.0, 5.98725], [3.104742, 2.8225, 5.98725], [0.0, 0.0, 0.0], [2.8225, 2.8225, 0.0], [0.0, 0.0, 3.9915], [2.8225, 2.8225, 3.9915], [2.8225, 0.0, 1.99575], [0.0, 2.8225, 1.99575], [2.8225, 0.0, 5.98725], [0.0, 2.8225, 5.98725]]}, "structure_after_relaxing_A": {"symbols": ["O", "O", "O", "O", "O", "O", "O", "O", "O", "O", "O", "O", "Ta", "Ta", "Ta", "Nb", "K", "K", "K", "K"], "cell": [[5.645, 0.0, 0.0], [0.0, 5.645, 0.0], [8.2e-05, 0.000202, 7.982771]], "positions": [[1.411265, 1.411433, 7.982654], [4.23375, 1.41106, 0.000147], [1.411332, 4.234142, 7.982624], [4.233817, 4.233769, 0.000117], [0.000167, -7.1e-05, 1.995655], [2.822331, 2.822448, 1.99424], [1.410139, 1.410206, 3.991533], [4.235041, 1.410151, 3.991252], [1.41004, 4.235051, 3.991519], [4.234943, 4.234996, 3.991238], [5.644915, 0.000273, 5.987116], [2.82275, 2.822755, 5.988531], [0.0, 0.0, 0.0], [2.8225, 2.8225, 0.0], [4.1e-05, 0.000101, 3.991386], [2.822541, 2.822601, 3.991386], [2.822458, -5.5e-05, 1.998887], [-1.6e-05, 2.822466, 1.998804], [2.822624, 0.000258, 5.983884], [9.8e-05, 2.822736, 5.983967]]}}, {"material": "Ba₀.₅Ca₀.₅HfO₃", "is_an_ordered_model_of_an_alloy": true, "strains_along_the_cell_vectors_in_the_plane_percent": [-2.23, -2.23], "principal_strains_in_the_plane_percent": [-2.23, -2.23], "strain_along_the_growth_percent": 2.41, "mean_bonds_A": {"Hf–O": 2.076}, "mean_B_O_B_angles_degrees": {"in the plane": 154.1, "across the plane": 159.0}, "electronic_permittivity_r2scan": 4.24, "share_of_exact_exchange": 0.236, "orbitals_of_the_edges_r2scan": {"valence": {"O 2p": 0.968, "Hf 4f": 0.008, "Ba 5p": 0.019}, "conduction": {"O 2p": 0.036, "Hf 5d": 0.963}}, "gap_eV": {"r²SCAN": 4.323, "HSE06": 5.364, "dielectric-dependent hybrid": 5.979, "that hybrid with spin–orbit coupling": 5.921}, "structure_before_relaxing_A": {"symbols": ["O", "O", "O", "O", "O", "O", "O", "O", "O", "O", "O", "O", "Hf", "Hf", "Hf", "Hf", "Ba", "Ca", "Ba", "Ca"], "cell": [[5.645, 0.0, 0.0], [0.0, 5.645, 0.0], [0.0, 0.0, 8.27746]], "positions": [[1.270125, 1.552375, -0.206928], [4.092625, 1.270125, 0.206928], [1.552375, 4.374875, -0.206928], [4.374875, 4.092625, 0.206928], [0.282261, 0.0, 2.069365], [2.540239, 2.8225, 2.069365], [1.270125, 1.552375, 4.345658], [4.092625, 1.270125, 3.931802], [1.552375, 4.374875, 4.345658], [4.374875, 4.092625, 3.931802], [-0.282261, 0.0, 6.208095], [3.104761, 2.8225, 6.208095], [0.0, 0.0, 0.0], [2.8225, 2.8225, 0.0], [0.0, 0.0, 4.13873], [2.8225, 2.8225, 4.13873], [2.8225, 0.0, 2.069365], [0.0, 2.8225, 2.069365], [2.8225, 0.0, 6.208095], [0.0, 2.8225, 6.208095]]}, "structure_after_relaxing_A": {"symbols": ["O", "O", "O", "O", "O", "O", "O", "O", "O", "O", "O", "O", "Hf", "Hf", "Hf", "Hf", "Ba", "Ca", "Ba", "Ca"], "cell": [[5.645, 0.0, 0.0], [0.0, 5.645, 0.0], [0.0, 0.0, 8.363098]], "positions": [[1.119601, 1.702898, 7.971572], [3.984883, 1.162383, 0.000242], [1.660117, 4.482617, 8.362855], [4.525399, 3.942102, 0.391526], [0.163609, 0.350826, 2.090774], [2.471422, 2.659161, 2.090774], [1.119601, 1.702898, 4.573075], [3.984883, 1.162383, 4.181306], [1.660117, 4.482617, 4.181791], [4.525399, 3.942102, 3.790023], [5.481391, -0.350826, 6.272323], [3.173578, 2.985839, 6.272323], [0.0, 0.0, 0.0], [2.8225, 2.8225, 0.0], [0.0, 0.0, 4.181549], [2.8225, 2.8225, 4.181549], [2.896354, -0.073989, 2.090774], [0.08243, 2.739919, 2.090774], [2.748646, 0.073989, 6.272323], [-0.08243, 2.905081, 6.272323]]}}], "superlattice": {"thicknesses_A": {"Ba₀.₅Ca₀.₅HfO₃": 23.0, "KTa₀.₇₅Nb₀.₂₅O₃": 25.9}, "atoms_held": [1, 3, 6, 8, 11, 14, 17, 20, 23, 26, 29, 31, 34, 36, 39, 42, 45, 48, 51, 53, 56, 59, 63, 66, 70, 73, 76, 79, 82, 85, 89, 92, 95, 98, 102, 105, 108, 111, 115, 118], "structure_before_relaxing_A": {"symbols": ["O", "O", "O", "O", "O", "O", "O", "O", "O", "O", "O", "O", "O", "O", "O", "O", "O", "O", "O", "O", "O", "O", "O", "O", "O", "O", "O", "O", "O", "O", "O", "O", "O", "Hf", "Hf", "Hf", "Hf", "Hf", "Hf", "Hf", "Hf", "Hf", "Hf", "Hf", "Ba", "Ba", "Ba", "Ca", "Ca", "Ca", "Ba", "Ba", "Ca", "Ca", "Ca", "O", "O", "O", "O", "O", "O", "O", "O", "O", "O", "O", "O", "O", "O", "O", "O", "O", "O", "O", "O", "O", "O", "O", "O", "O", "O", "O", "O", "O", "O", "O", "O", "O", "O", "O", "O", "O", "O", "O", "Ta", "Ta", "Ta", "Ta", "Ta", "Ta", "Ta", "Ta", "Ta", "Ta", "Nb", "Nb", "Nb", "K", "K", "K", "K", "K", "K", "K", "K", "K", "K", "K", "K", "K"], "cell": [[5.645, 0.0, 0.0], [0.0, 5.645, 0.0], [0.000266, 0.000656, 48.942525]], "positions": [[1.119867, 1.703554, 48.551], [1.119601, 1.702898, 7.971572], [1.119601, 1.702898, 16.33467], [3.984883, 1.162383, 8.36334], [3.984883, 1.162383, 16.726438], [1.660384, 4.483274, 48.942283], [1.660117, 4.482617, 8.362855], [1.660117, 4.482617, 16.725953], [4.525399, 3.942102, 8.754624], [4.525399, 3.942102, 17.117722], [0.163609, 0.350826, 2.090774], [0.163609, 0.350826, 10.453872], [0.163609, 0.350826, 18.81697], [2.471422, 2.659161, 2.090774], [2.471422, 2.659161, 10.453872], [2.471422, 2.659161, 18.81697], [1.119601, 1.702898, 4.573075], [1.119601, 1.702898, 12.936173], [1.119601, 1.702898, 21.299271], [3.984883, 1.162383, 4.181306], [3.984883, 1.162383, 12.544404], [3.984883, 1.162383, 20.907502], [1.660117, 4.482617, 4.181791], [1.660117, 4.482617, 12.544889], [1.660117, 4.482617, 20.907987], [4.525399, 3.942102, 3.790023], [4.525399, 3.942102, 12.153121], [4.525399, 3.942102, 20.516219], [5.481391, 5.294174, 6.272323], [5.481391, 5.294174, 14.635421], [3.173578, 2.985839, 6.272323], [3.173578, 2.985839, 14.635421], [3.173578, 2.985839, 22.998519], [-0.0, -0.0, 0.0], [5.645, 5.645, 8.363098], [5.645, 5.645, 16.726196], [2.8225, 2.8225, 8.363098], [2.8225, 2.8225, 16.726196], [5.645, 5.645, 4.181549], [5.645, 5.645, 12.544647], [5.645, 5.645, 20.907745], [2.8225, 2.8225, 4.181549], [2.8225, 2.8225, 12.544647], [2.8225, 2.8225, 20.907745], [2.896354, 5.571011, 2.090774], [2.896354, 5.571011, 10.453872], [2.896354, 5.571011, 18.81697], [0.08243, 2.739919, 2.090774], [0.08243, 2.739919, 10.453872], [0.08243, 2.739919, 18.81697], [2.748646, 0.073989, 6.272323], [2.748646, 0.073989, 14.635421], [5.56257, 2.905081, 6.272323], [5.56257, 2.905081, 14.635421], [5.56257, 2.905081, 22.998519], [1.411204, 1.411281, 24.994095], [1.411286, 1.411483, 32.976866], [1.411368, 1.411685, 40.959637], [4.233771, 1.41111, 24.994359], [4.233853, 1.411312, 32.97713], [4.233935, 1.411514, 40.959901], [4.23375, 1.41106, 0.000147], [1.411271, 4.23399, 24.994065], [1.411353, 4.234192, 32.976836], [1.411435, 4.234394, 40.959607], [4.233838, 4.233819, 24.994329], [4.23392, 4.234021, 32.9771], [4.234002, 4.234223, 40.959871], [4.233817, 4.233769, 0.000117], [0.000188, 5.644979, 26.989867], [0.00027, 5.645181, 34.972638], [0.000352, 5.645383, 42.955409], [2.822352, 2.822498, 26.988452], [2.822434, 2.8227, 34.971223], [2.822516, 2.822902, 42.953994], [1.41016, 1.410256, 28.985745], [1.410242, 1.410458, 36.968516], [1.410324, 1.41066, 44.951287], [4.235062, 1.410201, 28.985464], [4.235144, 1.410403, 36.968235], [4.235226, 1.410605, 44.951006], [1.410061, 4.235101, 28.985731], [1.410143, 4.235303, 36.968502], [1.410225, 4.235505, 44.951273], [4.234964, 4.235046, 28.98545], [4.235046, 4.235248, 36.968221], [4.235128, 4.23545, 44.950992], [5.644854, 5.645121, 22.998557], [5.644936, 5.645323, 30.981328], [5.645018, 0.000525, 38.964099], [5.6451, 0.000727, 46.94687], [2.822771, 2.822805, 30.982743], [2.822853, 2.823007, 38.965514], [2.822935, 2.823209, 46.948285], [5.645021, 5.64505, 24.994212], [5.645103, 5.645252, 32.976983], [5.645185, 5.645454, 40.959754], [2.822521, 2.82255, 24.994212], [2.822603, 2.822752, 32.976983], [2.822685, 2.822954, 40.959754], [2.8225, 2.8225, -0.0], [5.645062, 5.645151, 28.985598], [5.645144, 5.645353, 36.968369], [5.645226, 5.645555, 44.95114], [2.822562, 2.822651, 28.985598], [2.822644, 2.822853, 36.968369], [2.822726, 2.823055, 44.95114], [2.822479, 5.644995, 26.993099], [2.822561, 5.645197, 34.97587], [2.822643, 5.645399, 42.958641], [5.645005, 2.822516, 26.993016], [5.645087, 2.822718, 34.975787], [5.645169, 2.82292, 42.958558], [2.822563, 5.645106, 22.995325], [2.822645, 5.645308, 30.978096], [2.822727, 5.64551, 38.960867], [2.822809, 0.000712, 46.943638], [5.645119, 2.822786, 30.978179], [5.645201, 2.822988, 38.96095], [0.000283, 2.82319, 46.943721]]}, "structure_after_relaxing_A": {"symbols": ["O", "O", "O", "O", "O", "O", "O", "O", "O", "O", "O", "O", "O", "O", "O", "O", "O", "O", "O", "O", "O", "O", "O", "O", "O", "O", "O", "O", "O", "O", "O", "O", "O", "Hf", "Hf", "Hf", "Hf", "Hf", "Hf", "Hf", "Hf", "Hf", "Hf", "Hf", "Ba", "Ba", "Ba", "Ca", "Ca", "Ca", "Ba", "Ba", "Ca", "Ca", "Ca", "O", "O", "O", "O", "O", "O", "O", "O", "O", "O", "O", "O", "O", "O", "O", "O", "O", "O", "O", "O", "O", "O", "O", "O", "O", "O", "O", "O", "O", "O", "O", "O", "O", "O", "O", "O", "O", "O", "O", "Ta", "Ta", "Ta", "Ta", "Ta", "Ta", "Ta", "Ta", "Ta", "Ta", "Nb", "Nb", "Nb", "K", "K", "K", "K", "K", "K", "K", "K", "K", "K", "K", "K", "K"], "cell": [[5.645, 0.0, 0.0], [0.0, 5.645, 0.0], [0.000266, 0.000656, 48.942525]], "positions": [[1.577972, 1.303932, 48.889316], [1.119601, 1.702898, 7.971572], [1.120615, 1.702204, 16.33637], [3.984883, 1.162383, 8.36334], [3.976723, 1.160521, 16.732674], [1.303866, 4.063568, 49.132262], [1.660117, 4.482617, 8.362855], [1.662117, 4.490897, 16.734694], [4.525399, 3.942102, 8.754624], [4.524229, 3.943575, 17.142923], [0.126976, 0.27903, 2.11944], [0.163609, 0.350826, 10.453872], [0.145809, 0.351876, 18.831516], [2.57571, 2.697736, 2.081876], [2.471422, 2.659161, 10.453872], [2.47287, 2.673364, 18.831431], [1.126759, 1.699311, 4.5265], [1.119601, 1.702898, 12.936173], [1.040789, 1.780878, 21.249534], [3.973787, 1.134122, 4.187729], [3.984883, 1.162383, 12.544404], [3.969871, 1.197557, 20.926734], [1.686004, 4.487421, 4.18096], [1.660117, 4.482617, 12.544889], [1.626065, 4.498493, 20.916351], [4.569989, 3.897283, 3.811479], [4.525399, 3.942102, 12.153121], [4.512827, 3.953561, 20.650111], [5.48681, 5.290261, 6.276599], [5.481391, 5.294174, 14.635421], [3.175901, 2.98153, 6.269747], [3.173578, 2.985839, 14.635421], [3.057051, 2.935041, 23.028407], [0.009799, -0.002028, 0.031803], [5.645, 5.645, 8.363098], [5.641062, 5.648669, 16.732082], [2.8225, 2.8225, 8.363098], [2.819533, 2.826655, 16.731902], [5.640325, 5.627665, 4.188322], [5.645, 5.645, 12.544647], [5.643819, 5.690703, 20.91274], [2.843185, 2.82699, 4.185306], [2.8225, 2.8225, 12.544647], [2.773242, 2.822843, 20.912261], [2.846715, 5.616606, 2.083339], [2.896354, 5.571011, 10.453872], [2.893059, 5.575844, 18.846263], [0.083413, 2.725028, 2.050162], [0.08243, 2.739919, 10.453872], [0.065056, 2.75831, 18.892855], [2.745925, 0.075603, 6.276465], [2.748646, 0.073989, 14.635421], [5.568531, 2.901013, 6.253065], [5.56257, 2.905081, 14.635421], [5.480598, 2.966789, 22.86292], [1.393754, 1.43481, 24.834077], [1.411286, 1.411483, 32.976866], [1.404384, 1.415538, 40.955075], [4.272903, 1.429, 24.93667], [4.233853, 1.411312, 32.97713], [4.223791, 1.415576, 40.956747], [4.335451, 1.580171, 0.194595], [1.402148, 4.205418, 24.946147], [1.411353, 4.234192, 32.976836], [1.4044, 4.234926, 40.95971], [4.248894, 4.223869, 25.084045], [4.23392, 4.234021, 32.9771], [4.223617, 4.234795, 40.960691], [4.13381, 4.261794, 0.231422], [0.054922, 5.670453, 26.976464], [0.00027, 5.645181, 34.972638], [-0.011727, 5.656252, 42.945359], [2.807402, 2.775225, 26.969708], [2.822434, 2.8227, 34.971223], [2.806842, 2.81897, 42.957543], [1.440117, 1.405134, 28.997804], [1.410242, 1.410458, 36.968516], [1.387617, 1.4192, 44.972104], [4.264575, 1.406837, 28.974698], [4.235144, 1.410403, 36.968235], [4.20224, 1.41765, 44.950223], [1.441332, 4.230578, 28.972629], [1.410143, 4.235303, 36.968502], [1.391057, 4.236829, 44.950527], [4.263493, 4.232303, 28.9524], [4.235046, 4.235248, 36.968221], [4.208662, 4.23291, 44.919491], [5.541352, 5.408167, 23.027781], [5.653832, 5.637198, 30.975233], [5.645018, 0.000525, 38.964099], [5.582451, -0.023606, 46.905826], [2.836243, 2.825038, 30.97785], [2.822853, 2.823007, 38.965514], [2.850912, 2.876188, 46.986948], [5.58825, 5.658968, 24.963023], [5.645103, 5.645252, 32.976983], [5.674573, 5.645215, 40.967851], [2.778984, 2.85248, 24.95983], [2.822603, 2.822752, 32.976983], [2.851615, 2.821767, 40.95074], [2.812879, 2.800024, 0.011728], [5.568846, 5.644286, 28.972948], [5.645144, 5.645353, 36.968369], [5.7265, 5.645159, 44.967259], [2.738506, 2.816629, 28.973965], [2.822644, 2.822853, 36.968369], [2.908639, 2.827805, 44.931426], [2.797582, 5.647105, 26.980691], [2.822561, 5.645197, 34.97587], [2.84448, 5.648143, 42.950109], [5.617077, 2.822989, 26.986652], [5.645087, 2.822718, 34.975787], [5.673291, 2.823788, 42.952557], [2.770145, 5.688863, 22.979683], [2.807727, 5.642074, 30.978059], [2.822727, 5.64551, 38.960867], [2.84808, -0.005725, 46.921649], [5.624515, 2.821653, 30.976708], [5.645201, 2.822988, 38.96095], [0.025392, 2.816752, 46.95275]]}}, "run_times": ["r²SCAN relaxation of a strained layer in the DFT code, 4 runs (20 atoms): 24 to 83 s each on 16 vCPUs (AMD EPYC, Intel Xeon).", "r²SCAN bands and permittivity of a strained layer in the DFT code, 2 runs (20 atoms): 68 to 158 s each on 16 vCPUs (AMD EPYC, Intel Xeon).", "r²SCAN, HSE06, dielectric-dependent hybrid and spin–orbit levels of a strained layer in the DFT code, 2 runs (20 atoms): 131 to 851 s each on 16 vCPUs (AMD EPYC, Intel Xeon).", "r²SCAN relaxation of the superlattice (120 atoms): 456 s on 16 vCPUs (AMD EPYC)."]}